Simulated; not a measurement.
{"property": "migration barrier of a dopant or an impurity", "host": "SiC", "host_structure": "3C", "guest": "Co", "defect": "interstitial Co", "charge": 1, "unpaired_electrons": 2, "choice_of_charge": "A rough first look in r²SCAN tried the charges +3, +2, +1 and 0. This one was taken as the lowest of those over part of the gap. It needn't be the stable one at a given Fermi level.", "definition": "The highest point of the lowest path that was found on which the guest can travel without end in at least one direction, counted from the defect's lowest form (a form is a relaxed local minimum), at a fixed charge and spin. As for diffusion in equilibrium, the path needn't pass through that form, though a guest that starts there has to get out of it first. The guest may take a host atom's site while that atom stays beside it (within 3.3 Å for the lowest form, unless the path has a lower one, and about 4.7 Å on the way, or 0.3 Å more in the larger cell). It leaves out the energy to form the defect, and any trapping at others.", "method": "Plane-wave PAW DFT in our DFT code, on the host's r²SCAN lattice, with the supercell fixed and all atoms free. Forms were relaxed from many starts and joined by climbing-image elastic bands, in r²SCAN at 420 eV, in 128 sites with one mean-value k-point. The search then went on from its low forms and hops in 250 sites with one mean-value k-point. In all it took 170 relaxations and 113 bands in r²SCAN. r²SCAN's barrier is from single points on the deciding structures, at 520 eV with 2×2×2 k-points. HSE06's adds to each of those the change from r²SCAN to HSE06 in the 128-site cell, where both relaxed the forms and the bands. HSE06 had no search of its own. The number of unpaired electrons was held, and a path on which it changes could be lower. A charged cell has a uniform background, and no correction, which would nearly cancel in a barrier. There is no zero-point, thermal, spin–orbit or added dispersion term.", "known_errors": "Against measured barriers of interstitials, r²SCAN missed 13 in covalent semiconductors, mostly silicon, by 0.11 eV on average (at worst 0.75 too low); 5 of H, Li and He in TiO₂, SnO₂ and In₂O₃ by 0.42 eV on average (at worst 1.15 too low); and 10 loosely measured ones, most in nitrides, by 0.43 eV on average (at worst 1.15 too low). HSE06 did about as well. None was of a halogen or in HfO₂, ZrO₂ or Al₂O₃, and a measured barrier can include trapping or be along a harder direction. The search can miss a lower form or path. A second one, with other random starts and twice the effort, moved 3 of 97 barriers by over 0.1 eV. VASP, on the same structures, came within 0.02 eV of 18 r²SCAN barriers of closed-shell defects in hosts with a gap, on average, and 0.11 at worst.", "migration_barrier_eV": {"r2SCAN": 2.24, "HSE06": 2.15}, "r2SCAN_barrier_is_for_travel": "in all three dimensions", "directions": {"about": "These are r²SCAN's as relaxed, and those by extent count from form A. Directions and planes are in the conventional cell, and stand for their equivalents, which together may span more dimensions than one path does. All but the lowest had a lighter search, and so are upper bounds.", "r2SCAN_barriers_by_extent_of_travel_eV": {"in all three dimensions": 2.22}}, "path": {"about": "Structures and energies here are r²SCAN's as relaxed, before the final single points, and energies count from form A. A letter stands for all of a form's copies by symmetry, and a hop may be taken either way. Up to five of the lowest forms are listed, with those on the path. Other atoms than those named may lie well off their sites.", "forms": {"A": {"r2SCAN_energy_eV": 0.0, "is": "Co between the sites. Nearest to the guest are 1 C at 1.82 Å, 3 C at 2.03 Å and 3 Si at 2.22 to 2.23 Å."}, "B": {"r2SCAN_energy_eV": 0.21, "is": "Co between the sites. Nearest to the guest are 4 Si at 2.07 to 2.08 Å and 6 C at 2.20 Å."}}, "hops": [{"hop": 1, "between": ["A", "B"], "largest_moves": "Co by 1.8 Å", "r2SCAN_energies_along_it_eV": [-0.02, 0.76, 2.22, 0.86, 0.21], "is_the_highest": true, "its_moments_or_occupations_change_on_the_way": true}], "a_sequence_of_hops_that_repeats": [1, 1], "at_the_highest_saddle": "Nearest to the guest are 3 C at 1.86 to 2.10 Å and 3 Si at 1.98 to 2.17 Å."}, "other_spins_with_energies_over_this_lowest_form": [{"unpaired_electrons": 0, "is_a_closed_shell": true, "lowest_form_eV": {"r2SCAN_in_the_smaller_cell": 0.5}, "top_of_its_path_eV": {"r2SCAN_in_the_smaller_cell": 2.95}}], "r2SCAN_as_relaxed_by_sites_in_the_supercell_eV": {"128": 2.22, "250": 2.22, "128, for the larger cell's form and saddle": 2.27}, "structures": {"about": "The cells are the host's r²SCAN ones. The atoms are those within 4.5 Å of the guest, in Å from it, as r²SCAN relaxed them. The saddle needn't lie beside the lowest form.", "space_group": "F-43m (216)", "conventional_cell_ang": [[4.356, 0.0, 0.0], [0.0, 4.356, 0.0], [0.0, 0.0, 4.356]], "supercell_ang": [[0.0, 10.891, 10.891], [10.891, 0.0, 10.891], [10.891, 10.891, 0.0]], "lowest_form": ["Co 0.00 0.00 0.00", "C -1.05 -1.05 -1.05", "C -1.01 1.24 1.24", "C 1.25 1.24 -1.01", "C 1.25 -1.02 1.24", "Si -2.21 0.15 0.15", "Si 0.16 0.15 -2.22", "Si 0.16 -2.22 0.15", "Si 0.11 2.37 0.11", "Si 0.11 0.11 2.37", "Si 2.38 0.10 0.10", "C -3.19 1.21 -1.00", "C -3.19 -1.00 1.21", "C -1.00 1.21 -3.19", "C -1.00 -3.19 1.21", "C 1.22 -1.00 -3.19", "C 1.22 -3.19 -1.00", "Si -2.11 -2.11 -2.11", "C -0.99 3.39 -0.99", "C -0.99 -1.00 3.39", "C 3.39 -1.00 -0.99", "Si -2.08 2.29 -2.08", "Si -2.08 -2.08 2.29", "Si 2.29 -2.08 -2.08", "C 1.21 3.39 1.20", "C 1.21 1.20 3.39", "C 3.39 1.20 1.20", "Si -2.08 2.31 2.31", "Si 2.31 2.31 -2.09", "Si 2.31 -2.09 2.31", "Si 2.29 2.29 2.29"], "highest_saddle": ["Co 0.00 0.00 0.00", "C 1.78 -0.55 0.09", "Si 0.45 1.01 1.64", "C -0.62 1.89 0.24", "Si 0.58 -1.74 -1.01", "C -0.57 -0.42 -1.98", "Si -1.81 0.75 -0.92", "C -0.57 -0.36 2.41", "Si -1.65 -1.48 1.25", "C -0.56 -2.64 0.18", "C -2.79 -0.38 0.20", "Si 2.74 0.67 -0.92", "Si 0.53 2.91 -0.88", "C 1.61 1.78 -1.96", "Si 0.53 0.69 -3.07", "Si 2.74 -1.52 1.30", "C 1.70 1.90 2.50", "Si -1.71 2.93 1.33", "C 1.69 -2.67 -2.07", "Si -1.67 -1.50 -3.06", "Si 0.54 -1.48 3.47", "C 1.62 -2.58 2.38", "C -2.78 1.83 -2.01", "Si 0.54 -3.69 1.30", "Si -1.69 0.72 3.50", "C -2.77 1.80 2.39", "Si -3.86 0.71 1.30", "Si -1.67 -3.70 -0.90", "C 3.79 1.78 0.21", "Si 2.74 2.91 1.29", "Si -3.86 -1.49 -0.90", "C -2.75 -2.58 -1.97", "C 1.62 3.97 0.21", "C 3.83 -0.41 -2.01", "Si 2.74 -1.49 -3.10", "C -2.72 -2.56 2.36", "C 1.62 -0.40 -4.15", "C -0.56 3.97 -1.98"]}, "warnings_in_any_run_including_those_set_aside": {"cutoff_below_recommended": "The cutoff of 420 eV is below the recommended 500 eV.", "changed_orbitals": "An atom's p, d or f electrons moved to other orbitals or atoms between two SCF runs.", "lost_moment": "An atom or the cell lost its initial magnetic moment.", "neb_electronic_states": "The barrier may be based on energies from two different electronic states.", "neb_end_point": "The last end point has a residual force of 0.158 eV/Å, so the barrier from this end point is underestimated.", "changed_spin": "The magnetic moment of an atom or the cell changed by 0.2 Bohr magnetons between two SCF runs."}, "run_times": ["a first look at one charge, with several r²SCAN relaxations side by side, in our DFT code (129 atoms): 312 s on 16 vCPUs (AMD EPYC).", "a stretch of the search, which is many r²SCAN relaxations and elastic bands, in our DFT code, 5 runs (129 to 251 atoms): 2,029 to 7,203 s each on 16 vCPUs (AMD EPYC).", "r²SCAN single point, in our DFT code, 6 runs (129 atoms): 14 to 35 s each on 16 vCPUs (AMD EPYC, Intel Xeon).", "r²SCAN single point, at the higher cutoff and on the finer mesh, in our DFT code, 2 runs (251 atoms): 229 to 329 s each on 16 vCPUs (AMD EPYC).", "relaxations in r²SCAN and then in HSE06, in our DFT code (129 atoms): 330 s on 16 vCPUs (AMD EPYC).", "elastic bands in r²SCAN and then in HSE06, with their ends' relaxations, in our DFT code (129 atoms): 1,643 s on 16 vCPUs (AMD EPYC).", "HSE06 single point, in our DFT code (129 atoms): 206 s on 16 vCPUs (AMD EPYC)."]}